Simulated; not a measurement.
{"film": "amorphous ZrSiO₄", "guest": "Na", "method": "Plane-wave PAW DFT in our DFT code, at Γ, in fixed periodic cells with one added atom of the guest. Many starts were proposed by a learned potential, and r²SCAN found every structure here, with a cutoff of 330 eV, coarse grids and a held total spin. Energies are single points at those structures, with a free spin and the program's search for lower electronic states, in r²SCAN, r²SCAN+rVV10 and PBEsol at 570 eV, and in HSE06 and DD-PBE0 at 510 eV. (The cutoffs are smooth, and the program's warnings quote their upper ends, 10% higher.) Another method may prefer another site, spin or path than r²SCAN's. DD-PBE0 is PBE0 with 1/ε∞ of exact exchange, here 0.3. A full shell with a wide gap was tested for a magnetic state only in r²SCAN. There is no spin–orbit coupling, and no thermal or zero-point term. A cell's highest filled and lowest empty Kohn–Sham levels are given where they lie at the guest, shifted for its images, which can put them outside the gap.", "cells": "The film is modelled by 6 periodic cells, with no surface, which were chosen from 8 for a low energy, a wide gap and few dangling bonds. First the learned potential PET-MAD-S 1.6 quenched them from the melt at a median rate of about 70 K/ps, with springs to keep hot anions from pairing. r²SCAN, in an earlier build of our DFT code, then aged each by keeping whichever of over 100 local disturbances lowered it, and r²SCAN+rVV10 relaxed it to zero stress. This record uses 2 of them.", "check_against_measurements": "We found no measured energy of solution or charge level to check these against. Ten ions' bonds in silica, two silicate glasses and As₂Se₃ were a mean of 3.7% from those in X-ray absorption, and mostly too long, which missed our mark of 3%. The measured ions have compensating charges nearby, which these lack, and six are in a glass of another composition.", "known_errors": "Cells scatter by a median 0.14 eV, and in 10 trials another seed's first search moved the stablest energy by a mean of 0.15 eV (each about 6% of a typical one), and at worst by 0.65 eV. In cells four times as large, 9 energies at charge +1 moved by a mean of 0.02 eV (about 1%), 16 at +2 by 0.10 eV (2%), and 10 at higher charges by 0.25 eV (5%), and at worst by 0.53 eV. About a tenth of charged sites have a potential that is centred away from the guest, and can be further off. VASP's r²SCAN, at the same structures, differed from 21 energies of solution by a mean of 0.04 eV (1.5%). A search twice as hard found a site over 0.1 eV lower for 16 of 81 charges, and ended that much higher for 3. Real films have rarer and deeper sites, and other defects, than a few small cells do, and their density may differ.", "film_alone": {"atoms_in_a_cell": {"O": 72, "Si": 18, "Zr": 18}, "density_g_per_cm3": 3.84, "r²SCAN_permittivity_at_Γ_as_a_median_of_three_cells": {"static": 10.43, "optical": 3.29}, "gap_at_Γ_eV": {"r²SCAN": 4.34, "r²SCAN+rVV10": 4.32, "PBEsol": 3.81, "HSE06": 5.51, "DD-PBE0": 6.78}}, "definitions": "An energy of solution is that of moving one atom from its own crystal (bcc Na, relaxed in each semilocal method on a dense mesh), or from the vacuum, to the lowest site found in a cell. Any electrons go to or from the middle of that method's gap. A real contact sets another Fermi level, and each eV higher adds the charge × 1 eV, so a negative energy needn't mean that the metal dissolves. A charge is the whole cell's, and needn't be the guest's oxidation state. Its images are corrected by Kumagai and Oba's scheme. Charges from 0 to +1 were tried. A learned potential relaxed over 100 starts in a cell, in its voids and its bonds, and at each charge r²SCAN relaxed the lowest few and some others. The guest replaces no atom, so a slow reaction with the film could end lower. A charge has values only if r²SCAN leaves no loose electron, hole or spin in the film in at least half of the cells, though the film's own bonds may take up or give a pair of electrons. A level under 0 or over the gap lies in a band. Two of the film's atoms count as bonded up to 0.33 Å over their covalent radii's sum, unless both are Si, Ge, B or P and they share two or more N, O or C neighbours. A bond is listed as broken or made only if their distance also changes by over 0.5 Å, and a metal's contacts with metals, Si or Ge aren't listed.", "stablest_charge_at_mid-gap": {"r²SCAN": "+1", "r²SCAN+rVV10": "+1", "PBEsol": "+1", "HSE06": "+1", "DD-PBE0": "+1"}, "its_mean_energy_of_solution_eV": {"from_its_crystal": {"r²SCAN": -2.83, "r²SCAN+rVV10": -2.94, "PBEsol": -2.61}, "from_the_free_atom": {"r²SCAN": -3.9, "r²SCAN+rVV10": -4.08, "PBEsol": -3.76, "HSE06": -3.84, "DD-PBE0": -3.92}}, "references'_moments_μB": {"the_free_atom": 1.0}, "methods_agree_on": {"the_sign_from_its_crystal": true, "the_sign_from_the_free_atom": true}, "by_charge": {"+1": {"mean_from_its_crystal_eV": {"r²SCAN": -2.83, "r²SCAN+rVV10": -2.94, "PBEsol": -2.61}, "mean_from_the_free_atom_eV": {"r²SCAN": -3.9, "r²SCAN+rVV10": -4.08, "PBEsol": -3.76, "HSE06": -3.84, "DD-PBE0": -3.92}, "r²SCAN_lowest_sites": {"cell 1": {"from_its_crystal_eV": -2.86, "charge_correction_in_that_eV": 0.16, "film's_bonds_changed": {"broken": {"Zr–O": 1}, "made": {"Zr–O": 3}}, "neighbours_Å": "O 2.28, O 2.37, O 2.58, O 2.63, O 2.83", "guest's_Bader_charge_e": 0.91, "cell's_moment_μB": 0, "atoms_within_3.6_Å_of_the_guest_xyz": "O 0.40 -0.60 2.17; O -1.20 0.58 -1.96; O -1.65 -1.98 -0.08; O 2.34 0.46 -1.12; O 0.38 2.80 -0.19; O -0.48 2.00 2.19; O 2.53 1.17 1.38; O -3.10 0.25 -0.31; Si -0.06 0.84 -3.09; O 0.89 -0.50 -3.12; Si -2.72 1.13 -1.64; Si 0.63 -2.17 2.52; Zr 1.37 1.09 2.95; Si -0.52 3.24 1.06; Si -3.11 -1.44 -0.49; Si 3.36 0.93 0.03; O 0.81 2.12 -2.77"}, "cell 2": {"charge_correction_in_that_eV": 0.21, "film's_bonds_changed": "none", "neighbours_Å": "O 2.23, O 2.25, O 2.40", "guest's_Bader_charge_e": 0.91, "cell's_moment_μB": 0, "atoms_within_3.6_Å_of_the_guest_xyz": "O 0.16 1.83 1.28; O -0.58 0.01 -2.17; O -1.67 -0.24 1.72; O 1.81 1.11 -2.05; Si 0.49 1.01 -2.91; Zr -1.40 1.62 2.56; O 3.02 1.57 0.70; O 0.51 0.49 3.50"}}}}, "charges_with_no_value": {"0": "In r²SCAN an electron lies in the film, away from the guest, in most or all of the cells."}, "run_times": ["the guest's starting places, by geometry alone, 2 runs: 12 to 15 s each on 4 vCPUs (Intel Xeon).", "relaxations with a learned potential, and not DFT, 8 runs (109 atoms): 6 to 21 s each on one shared H100.", "relaxations at each charge, in r²SCAN at the searches' cutoff, in our DFT code, 2 runs (109 atoms): 623 to 1,421 s each on 8 vCPUs (AMD EPYC, Intel Xeon).", "single points in r²SCAN, then r²SCAN+rVV10, then PBEsol, with the search for lower states, in our DFT code, 4 runs (108 to 109 atoms): 109 to 406 s each on 8 vCPUs (AMD EPYC, Intel Xeon).", "single points in HSE06, then DD-PBE0, with the search for lower states, in our DFT code, 2 runs (108 atoms): 16 to 18 s each on one H200.", "single points in HSE06, then DD-PBE0, with the search for lower states, in our DFT code, 2 runs (109 atoms): 205 to 252 s each on 16 vCPUs (Intel Xeon).", "relaxations of the film with the guest taken out, in r²SCAN at the searches' cutoff, in our DFT code, 2 runs (108 atoms): 62 to 93 s each on 4 vCPUs (Intel Xeon).", "the free atom in r²SCAN, in our DFT code (1 atoms): 24 s on 8 vCPUs (AMD EPYC).", "the free atom in r²SCAN+rVV10, in our DFT code (1 atoms): 30 s on 8 vCPUs (AMD EPYC).", "the free atom in PBEsol, in our DFT code (1 atoms): 10 s on 8 vCPUs (AMD EPYC).", "the free atom in HSE06, in our DFT code (1 atoms): 23 s on 8 vCPUs (AMD EPYC).", "the free atom in DD-PBE0, in our DFT code (1 atoms): 21 s on 8 vCPUs (AMD EPYC).", "the guest's own crystal, relaxed in r²SCAN, in our DFT code (1 atoms): 10 s on 8 vCPUs (AMD EPYC).", "the guest's own crystal, relaxed in r²SCAN+rVV10, in our DFT code (1 atoms): 10 s on 8 vCPUs (AMD EPYC).", "the guest's own crystal, relaxed in PBEsol, in our DFT code (1 atoms): 8 s on 8 vCPUs (AMD EPYC)."]}